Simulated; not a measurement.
{"formula": "Ca3Ga3Si2", "space_group": "Cmcm", "property": "orbital make-up of the electronic states", "method": {"name": "r²SCAN, with Löwdin's projections of the states", "program": "our DFT code", "known_error": "In our tests on 61 crystals, our DFT code and VASP agreed within 0.05 eV on a centre and 1 point on a share nine times in ten, but another choice of orbitals often changes a share by 10 to 60% of itself, and typically moves a centre by 0.1 eV, or by 0.3 for an early metal's d and 0.7 for a metal's p."}, "notes": ["Our DFT code projects the states on free atoms' orbitals, made orthogonal by Löwdin's method, and our own script averages over energy, so counts and shares are approximate.", "A shell's centre is the mean energy of the middle 80% of its filled states, over all its element's atoms, and its marks are the means around their 10% and 90% points. Its count includes its share of the bonds, so a formally empty shell has one too.", "Energies are from the Fermi level, and states are counted down to −17 eV. A shell may have gaps between its marks, so its centre is a mean and needn't be a level. Weight in a distant band can pull a mark far out, and the centre too.", "Densities of states are of both spins, and are converged to about 5%, except beside narrow peaks and in dips. Those at the Fermi level are averaged over about 0.1 eV, so beside a steep edge they take in its tail.", "The rest of the states lies in shells that aren't named, such as most elements' outer s, or in no orbital, as between the atoms. Most metals' empty p shells aren't projected on, so their neighbours' counts and shares take in part of that weight.", "The empty d shell of Ca is projected on for the shares, and not for the counts.", "The d shell of Ca is wide enough to take in part of the neighbours' states, so its weight at the Fermi level can be too high."], "values": {"filled_shells": {"Ga 4s": {"electrons_per_atom": 1.2, "centre_eV": -7.07, "lower_mark_eV": -10.1, "upper_mark_eV": -2.8}, "Ga 4p": {"electrons_per_atom": 2.7, "centre_eV": -2.99, "lower_mark_eV": -7.8, "upper_mark_eV": -0.8}, "Si 3p": {"electrons_per_atom": 3.4, "centre_eV": -3.08, "lower_mark_eV": -6.9, "upper_mark_eV": -1.1}}, "states_at_the_fermi_level_per_eV_per_atom": 0.31, "mean_states_per_eV_per_atom_in_ranges_from_the_fermi_level": {"−1.5 to 0 eV": 0.33, "−0.3 to 0 eV": 0.22, "0 to 0.3 eV": 0.38, "0 to 1.5 eV": 0.43}, "shares_at_the_fermi_level_percent": {"Ca 3d": 43, "Ga 4p": 35, "Si 3p": 11, "Ga 4s": 3, "the rest": 8}, "states_at_the_fermi_level_per_eV_per_atom_of_its_element": {"Ca 3d": 0.36, "Ga 4s": 0.028, "Ga 4p": 0.29, "Si 3p": 0.14}}, "structure": {"cell": {"a": 4.055, "b": 11.381, "c": 15.704}, "sites": [["Ca", "4c", 0, 0.0502, 0.25], ["Ca", "8f", 0, 0.3476, 0.093], ["Ga", "4c", 0, 0.7771, 0.25], ["Ga", "8f", 0, 0.0697, 0.0562], ["Si", "8f", 0, 0.3557, 0.6192]], "relaxed_in": "r²SCAN", "starting_structure": "a calculated one from the Alexandria database"}, "ground_state": {"method": "r²SCAN", "program": "our DFT code", "energy_above_hull_meV_per_atom": 39, "magnetic_order": "none"}, "notes_on_the_results": {"notes": ["Within 1.5 eV of the Fermi level the density of states, per eV and atom and averaged over about 0.1 eV, is highest (0.56) at −1.35 eV. Within 1.5 eV of the Fermi level it is lowest (0.19) at −0.25 eV."]}, "run_times": {"this_property": ["Our DFT code, r²SCAN single point with density of states, 2 runs (16 atoms, 243 k-points, 1,445-point k-mesh for the density of states): 53 to 60 s each on 16 vCPUs (AMD EPYC).", "Of these, the runs added for the analysis of the shells (methods run: r²SCAN) used 14 vCPU-minutes.", "Of these, the runs added for the analysis of the Fermi level (methods run: r²SCAN) used 16 vCPU-minutes.", "A calculation may also rest on runs that weren't added for it."]}}